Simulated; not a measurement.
{"material": "amorphous Si₀.₆La₀.₄O₁.₈ on GaN", "family": "amorphous insulators on GaN and silicon carbide", "design": {"channel": "GaN", "host": "Si", "guest": "La", "share": 0.4, "nitrogen": 0}, "what": "one periodic stack of amorphous Si₀.₆La₀.₄O₁.₈ and GaN(0001), with two interfaces", "formula": "Ga120La16H18N120O81Si24", "method": "Quenched from the melt with the learned potential PET-MAD, and partly relaxed in r²SCAN with the channel's inner planes held. The barriers use this stack's line-up, HSE06 edges for the channel, and dielectric-dependent PBE0 edges for the vibrating glass. The channel is two mirrored halves, whose backs are capped with hydrogen and face each other across a gap.", "check_against_measurements": {"summary": "Barriers for holes were compared with 18 photoemission values from three groups, mostly of simple oxides on GaN. A change of insulator within one group's values was 0.63 eV off, against 1.03 eV for predicting no change, but among the metal oxides alone it was hardly better than predicting no change. Barriers for electrons failed the same check (1.6 eV off, no better than no change), and oxynitrides, the interface's own dipole and the other properties are unchecked.", "properties": {"barrier for holes": {"bar": "missed, with an error in a change of 0.63 eV, where 0.5 was allowed and predicting no change gives 1.03", "least_change_taken_as_resolved": "0.65 eV"}}, "failed": {"barrier for electrons": "an error in a change of 1.63 eV, against a bar of 0.50 and 1.60 for predicting no change"}}, "known_limit": "Against 12 measured cases on GaN and SiC, ten of this method's conduction edges were within about 0.8 eV, as often high as low. MgO's was about 3 eV too low, and that of an oxide of Al and Ti 1.5 eV too high. So a change in the barrier for electrons between insulators was no better than predicting none.", "caveats": ["By our own rule, a cell is partly crystallised if its cations' strongest Bragg peak is over half a perfect crystal's. Glassy ones have 0.15 to 0.4 of it, and some lie between.", "The hybrid's gaps of these glasses can miss those of real films by about 2 eV either way. Silica's is 9.9 eV against a measured 8.9 (Afanas'ev and Stesmans, 2000), and MgO's barriers on GaN are 2.3 eV for holes and 0.1 for electrons, against a measured 1.2 and 2.8 (Supardan and colleagues, 2019)."], "against_photoemission": "This very pair wasn't compared. In the check's SiO₂ on GaN, the barrier for holes is within 0.1 eV of the median of 2 series of measurements (whose values span 1.2 eV). This design may miss by another amount.", "quench_ps": 13.8, "partly_crystallised": false, "strongest_bragg_peak_of_the_cations": 0.29, "barriers_ev": {"electrons": 3.191, "holes": 1.009}, "r2scan_gap_at_one_k_point_ev": 2.191, "largest_force_left_ev_angstrom": 0.489, "structure_from_learned_potential": {"lattice_angstrom": [[9.567, 5.524, 0.0], [-9.567, 5.524, 0.0], [0.0, 0.0, 47.738]], "sites_fractional": [["Ga", 0.9975, 0.4929, 0.5881], ["Ga", 0.1686, 0.8282, 0.5848], ["Ga", 0.0005, 0.996, 0.5882], ["Ga", 0.1637, 0.3293, 0.5871], ["Ga", 0.3321, 0.664, 0.5845], ["Ga", 0.3352, 0.1692, 0.588], ["Ga", 0.502, 0.5006, 0.5839], ["Ga", 0.6668, 0.8301, 0.5873], ["Ga", 0.5008, 1.0, 0.5882], ["Ga", 0.6695, 0.3314, 0.5868], ["Ga", 0.8403, 0.6696, 0.589], ["Ga", 0.8328, 0.1596, 0.5863], ["N", 0.163, 0.6554, 0.5727], ["N", 0.3357, 0.0033, 0.5747], ["N", 0.1669, 0.1638, 0.5746], ["N", 0.3322, 0.4976, 0.5733], ["N", 0.4998, 0.8326, 0.5742], ["N", 0.5033, 0.3335, 0.5742], ["N", 0.6707, 0.6656, 0.5742], ["N", 0.8324, 0.9937, 0.5742], ["N", 0.6652, 0.1622, 0.5737], ["N", 0.8344, 0.5007, 0.5747], ["N", 0.0044, 0.8329, 0.5736], ["N", 0.9994, 0.3277, 0.5736], ["Ga", 0.1653, 0.6643, 0.5323], ["Ga", 0.3342, 0.0012, 0.5334], ["Ga", 0.1664, 0.1658, 0.5335], ["Ga", 0.3323, 0.4993, 0.5324], ["Ga", 0.5006, 0.8341, 0.533], ["Ga", 0.5006, 0.3326, 0.5329], ["Ga", 0.6684, 0.6673, 0.5331], ["Ga", 0.8336, 0.9994, 0.5332], ["Ga", 0.6663, 0.1658, 0.5331], ["Ga", 0.8339, 0.5008, 0.5337], ["Ga", 0.0001, 0.8333, 0.5331], ["Ga", 0.0001, 0.333, 0.5331], ["N", 0.0, 0.5, 0.5199], ["N", 0.1667, 0.8333, 0.5199], ["N", 0.0, 0.0, 0.5199], ["N", 0.1667, 0.3333, 0.5199], ["N", 0.3333, 0.6667, 0.5199], ["N", 0.3333, 0.1667, 0.5199], ["N", 0.5, 0.5, 0.5199], ["N", 0.6667, 0.8333, 0.5199], ["N", 0.5, 0.0, 0.5199], ["N", 0.6667, 0.3333, 0.5199], ["N", 0.8333, 0.6667, 0.5199], ["N", 0.8333, 0.1667, 0.5199], ["Ga", 0.0, 0.5, 0.4789], ["Ga", 0.1667, 0.8333, 0.4789], ["Ga", 0.0, 0.0, 0.4789], ["Ga", 0.1667, 0.3333, 0.4789], ["Ga", 0.3333, 0.6667, 0.4789], ["Ga", 0.3333, 0.1667, 0.4789], ["Ga", 0.5, 0.5, 0.4789], ["Ga", 0.6667, 0.8333, 0.4789], ["Ga", 0.5, 0.0, 0.4789], ["Ga", 0.6667, 0.3333, 0.4789], ["Ga", 0.8333, 0.6667, 0.4789], ["Ga", 0.8333, 0.1667, 0.4789], ["N", 0.1667, 0.6667, 0.4655], ["N", 0.3333, 1.0, 0.4655], ["N", 0.1667, 0.1667, 0.4655], ["N", 0.3333, 0.5, 0.4655], ["N", 0.5, 0.8333, 0.4655], ["N", 0.5, 0.3333, 0.4655], ["N", 0.6667, 0.6667, 0.4655], ["N", 0.8333, 1.0, 0.4655], ["N", 0.6667, 0.1667, 0.4655], ["N", 0.8333, 0.5, 0.4655], ["N", 0.0, 0.8333, 0.4655], ["N", 1.0, 0.3333, 0.4655], ["Ga", 0.1667, 0.6667, 0.4245], ["Ga", 0.3333, 1.0, 0.4245], ["Ga", 0.1667, 0.1667, 0.4245], ["Ga", 0.3333, 0.5, 0.4245], ["Ga", 0.5, 0.8333, 0.4245], ["Ga", 0.5, 0.3333, 0.4245], ["Ga", 0.6667, 0.6667, 0.4245], ["Ga", 0.8333, 1.0, 0.4245], ["Ga", 0.6667, 0.1667, 0.4245], ["Ga", 0.8333, 0.5, 0.4245], ["Ga", 0.0, 0.8333, 0.4245], ["Ga", 1.0, 0.3333, 0.4245], ["N", 0.0, 0.5, 0.4111], ["N", 0.1667, 0.8333, 0.4111], ["N", 0.0, 0.0, 0.4111], ["N", 0.1667, 0.3333, 0.4111], ["N", 0.3333, 0.6667, 0.4111], ["N", 0.3333, 0.1667, 0.4111], ["N", 0.5, 0.5, 0.4111], ["N", 0.6667, 0.8333, 0.4111], ["N", 0.5, 0.0, 0.4111], ["N", 0.6667, 0.3333, 0.4111], ["N", 0.8333, 0.6667, 0.4111], ["N", 0.8333, 0.1667, 0.4111], ["Ga", 0.0, 0.5, 0.3701], ["Ga", 0.1667, 0.8333, 0.3701], ["Ga", 0.0, 0.0, 0.3701], ["Ga", 0.1667, 0.3333, 0.3701], ["Ga", 0.3333, 0.6667, 0.3701], ["Ga", 0.3333, 0.1667, 0.3701], ["Ga", 0.5, 0.5, 0.3701], ["Ga", 0.6667, 0.8333, 0.3701], ["Ga", 0.5, 0.0, 0.3701], ["Ga", 0.6667, 0.3333, 0.3701], ["Ga", 0.8333, 0.6667, 0.3701], ["Ga", 0.8333, 0.1667, 0.3701], ["N", 0.1667, 0.6667, 0.3567], ["N", 0.3333, 1.0, 0.3567], ["N", 0.1667, 0.1667, 0.3567], ["N", 0.3333, 0.5, 0.3567], ["N", 0.5, 0.8333, 0.3567], ["N", 0.5, 0.3333, 0.3567], ["N", 0.6667, 0.6667, 0.3567], ["N", 0.8333, 1.0, 0.3567], ["N", 0.6667, 0.1667, 0.3567], ["N", 0.8333, 0.5, 0.3567], ["N", 0.0, 0.8333, 0.3567], ["N", 1.0, 0.3333, 0.3567], ["H", 0.3333, 1.0, 0.3353], ["H", 0.1667, 0.1667, 0.3353], ["H", 0.3333, 0.5, 0.3353], ["H", 0.5, 0.8333, 0.3353], ["H", 0.6667, 0.6667, 0.3353], ["H", 0.6667, 0.1667, 0.3353], ["H", 0.8333, 0.5, 0.3353], ["H", 0.0, 0.8333, 0.3353], ["H", 1.0, 0.3333, 0.3353], ["Ga", 0.9973, 0.4986, 0.9994], ["Ga", 0.1664, 0.832, 0.9996], ["Ga", 0.9992, 0.9999, 0.0069], ["Ga", 0.1636, 0.3317, 0.0013], ["Ga", 0.3281, 0.6601, 0.9995], ["Ga", 0.3358, 0.1664, 0.0001], ["Ga", 0.5028, 0.5012, 0.9985], ["Ga", 0.6644, 0.83, 0.9986], ["Ga", 0.4993, 0.0003, 0.0027], ["Ga", 0.6645, 0.3324, 0.0005], ["Ga", 0.8311, 0.6665, 0.0018], ["Ga", 0.8281, 0.1685, 0.9991], ["N", 0.1649, 0.6651, 0.0135], ["N", 0.3308, 0.9982, 0.014], ["N", 0.167, 0.1665, 0.0135], ["N", 0.334, 0.4976, 0.013], ["N", 0.4966, 0.8284, 0.0123], ["N", 0.4994, 0.335, 0.0134], ["N", 0.6654, 0.6674, 0.0145], ["N", 0.8309, 0.0009, 0.0121], ["N", 0.6658, 0.1661, 0.0151], ["N", 0.833, 0.5002, 0.0131], ["N", 0.0006, 0.8335, 0.014], ["N", 0.9948, 0.33, 0.0137], ["Ga", 0.1666, 0.6662, 0.0542], ["Ga", 0.3328, 0.9998, 0.0547], ["Ga", 0.1687, 0.1684, 0.0552], ["Ga", 0.3346, 0.5004, 0.0541], ["Ga", 0.4993, 0.8318, 0.054], ["Ga", 0.5006, 0.3345, 0.0542], ["Ga", 0.6658, 0.6664, 0.0546], ["Ga", 0.8309, 0.0002, 0.0546], ["Ga", 0.6671, 0.1672, 0.0551], ["Ga", 0.8335, 0.4994, 0.0543], ["Ga", 0.0004, 0.8318, 0.0554], ["Ga", 0.9988, 0.333, 0.0543], ["N", 0.0, 0.5, 0.0678], ["N", 0.1667, 0.8333, 0.0678], ["N", 0.0, 0.0, 0.0678], ["N", 0.1667, 0.3333, 0.0678], ["N", 0.3333, 0.6667, 0.0678], ["N", 0.3333, 0.1667, 0.0678], ["N", 0.5, 0.5, 0.0678], ["N", 0.6667, 0.8333, 0.0678], ["N", 0.5, 0.0, 0.0678], ["N", 0.6667, 0.3333, 0.0678], ["N", 0.8333, 0.6667, 0.0678], ["N", 0.8333, 0.1667, 0.0678], ["Ga", 0.0, 0.5, 0.1088], ["Ga", 0.1667, 0.8333, 0.1088], ["Ga", 0.0, 0.0, 0.1088], ["Ga", 0.1667, 0.3333, 0.1088], ["Ga", 0.3333, 0.6667, 0.1088], ["Ga", 0.3333, 0.1667, 0.1088], ["Ga", 0.5, 0.5, 0.1088], ["Ga", 0.6667, 0.8333, 0.1088], ["Ga", 0.5, 0.0, 0.1088], ["Ga", 0.6667, 0.3333, 0.1088], ["Ga", 0.8333, 0.6667, 0.1088], ["Ga", 0.8333, 0.1667, 0.1088], ["N", 0.1667, 0.6667, 0.1222], ["N", 0.3333, 1.0, 0.1222], ["N", 0.1667, 0.1667, 0.1222], ["N", 0.3333, 0.5, 0.1222], ["N", 0.5, 0.8333, 0.1222], ["N", 0.5, 0.3333, 0.1222], ["N", 0.6667, 0.6667, 0.1222], ["N", 0.8333, 1.0, 0.1222], ["N", 0.6667, 0.1667, 0.1222], ["N", 0.8333, 0.5, 0.1222], ["N", 0.0, 0.8333, 0.1222], ["N", 1.0, 0.3333, 0.1222], ["Ga", 0.1667, 0.6667, 0.1632], ["Ga", 0.3333, 1.0, 0.1632], ["Ga", 0.1667, 0.1667, 0.1632], ["Ga", 0.3333, 0.5, 0.1632], ["Ga", 0.5, 0.8333, 0.1632], ["Ga", 0.5, 0.3333, 0.1632], ["Ga", 0.6667, 0.6667, 0.1632], ["Ga", 0.8333, 1.0, 0.1632], ["Ga", 0.6667, 0.1667, 0.1632], ["Ga", 0.8333, 0.5, 0.1632], ["Ga", 0.0, 0.8333, 0.1632], ["Ga", 1.0, 0.3333, 0.1632], ["N", 0.0, 0.5, 0.1766], ["N", 0.1667, 0.8333, 0.1766], ["N", 0.0, 0.0, 0.1766], ["N", 0.1667, 0.3333, 0.1766], ["N", 0.3333, 0.6667, 0.1766], ["N", 0.3333, 0.1667, 0.1766], ["N", 0.5, 0.5, 0.1766], ["N", 0.6667, 0.8333, 0.1766], ["N", 0.5, 0.0, 0.1766], ["N", 0.6667, 0.3333, 0.1766], ["N", 0.8333, 0.6667, 0.1766], ["N", 0.8333, 0.1667, 0.1766], ["Ga", 0.0, 0.5, 0.2176], ["Ga", 0.1667, 0.8333, 0.2176], ["Ga", 0.0, 0.0, 0.2176], ["Ga", 0.1667, 0.3333, 0.2176], ["Ga", 0.3333, 0.6667, 0.2176], ["Ga", 0.3333, 0.1667, 0.2176], ["Ga", 0.5, 0.5, 0.2176], ["Ga", 0.6667, 0.8333, 0.2176], ["Ga", 0.5, 0.0, 0.2176], ["Ga", 0.6667, 0.3333, 0.2176], ["Ga", 0.8333, 0.6667, 0.2176], ["Ga", 0.8333, 0.1667, 0.2176], ["N", 0.1667, 0.6667, 0.231], ["N", 0.3333, 1.0, 0.231], ["N", 0.1667, 0.1667, 0.231], ["N", 0.3333, 0.5, 0.231], ["N", 0.5, 0.8333, 0.231], ["N", 0.5, 0.3333, 0.231], ["N", 0.6667, 0.6667, 0.231], ["N", 0.8333, 1.0, 0.231], ["N", 0.6667, 0.1667, 0.231], ["N", 0.8333, 0.5, 0.231], ["N", 0.0, 0.8333, 0.231], ["N", 1.0, 0.3333, 0.231], ["H", 0.3333, 1.0, 0.2524], ["H", 0.1667, 0.1667, 0.2524], ["H", 0.3333, 0.5, 0.2524], ["H", 0.5, 0.8333, 0.2524], ["H", 0.6667, 0.6667, 0.2524], ["H", 0.6667, 0.1667, 0.2524], ["H", 0.8333, 0.5, 0.2524], ["H", 0.0, 0.8333, 0.2524], ["H", 1.0, 0.3333, 0.2524], ["O", 0.84, 0.839, 0.6707], ["O", 0.4605, 0.5048, 0.7198], ["O", 0.291, 0.8105, 0.6688], ["Si", 0.3309, 0.3443, 0.6374], ["O", 0.1492, 0.3427, 0.9632], ["O", 0.141, 0.4428, 0.9174], ["Si", 0.8274, 0.305, 0.6359], ["La", 0.7177, 0.7465, 0.87], ["O", 0.5904, 0.0326, 0.691], ["Si", 0.0106, 0.1772, 0.7463], ["Si", 0.9377, 0.8432, 0.6454], ["O", 0.8258, 0.6883, 0.9637], ["La", 0.9989, 0.8275, 0.9276], ["La", 0.7276, 0.6093, 0.8008], ["O", 0.6764, 0.8151, 0.9604], ["O", 0.6323, 0.1912, 0.7951], ["O", 0.1392, 0.7742, 0.847], ["La", 0.3175, 0.434, 0.8902], ["Si", 0.5346, 0.0522, 0.779], ["Si", 0.105, 0.658, 0.8727], ["O", 0.2014, 0.7891, 0.6198], ["O", 0.2255, 0.6047, 0.7172], ["O", 0.8787, 0.4272, 0.7218], ["La", 0.9628, 0.1803, 0.9221], ["O", 0.9348, 0.0747, 0.8424], ["Si", 0.9554, 0.448, 0.831], ["O", 0.6029, 0.5253, 0.8493], ["O", 0.4194, 0.1032, 0.7104], ["O", 0.6383, 0.7923, 0.6256], ["O", 0.4473, 0.2523, 0.8463], ["O", 0.6858, 0.3093, 0.6251], ["Si", 0.8324, 0.1379, 0.8508], ["O", 0.6117, 0.4518, 0.6836], ["La", 0.2282, 0.3865, 0.7951], ["O", 0.8818, 0.279, 0.8327], ["O", 0.1566, 0.1817, 0.7548], ["O", 0.6767, 0.0231, 0.8395], ["O", 0.3708, 0.6892, 0.6288], ["O", 0.6, 0.0865, 0.7463], ["O", 0.192, 0.3345, 0.6254], ["O", 0.5099, 0.6336, 0.6715], ["O", 0.0992, 0.0782, 0.9384], ["O", 0.1262, 0.0057, 0.85], ["O", 0.0172, 0.4904, 0.9613], ["O", 0.3227, 0.4049, 0.8421], ["Si", 0.4648, 0.3965, 0.8345], ["Si", 0.8109, 0.8759, 0.7459], ["La", 0.1664, 0.9738, 0.7562], ["O", 0.3501, 0.3621, 0.6709], ["O", 0.2715, 0.009, 0.9167], ["O", 0.7923, 0.1567, 0.9597], ["Si", 0.4021, 0.7649, 0.8695], ["O", 0.1488, 0.7258, 0.7576], ["La", 0.0304, 0.4187, 0.6954], ["O", 0.6582, 0.7849, 0.8223], ["O", 0.347, 0.1735, 0.9628], ["O", 0.8697, 0.4935, 0.8105], ["O", 0.2943, 0.6293, 0.9597], ["O", 0.9741, 0.1753, 0.7127], ["O", 0.9711, 0.5137, 0.8625], ["O", 0.9334, 0.8435, 0.7365], ["La", 0.8262, 0.6011, 0.7153], ["Si", 0.6479, 0.1632, 0.9503], ["O", 0.8319, 0.1568, 0.8837], ["O", 0.3329, 0.6043, 0.7796], ["Si", 0.0569, 0.8542, 0.8338], ["O", 0.3575, 0.2668, 0.9113], ["O", 0.8854, 0.0309, 0.7603], ["O", 0.8045, 0.2818, 0.6691], ["O", 0.9837, 0.9815, 0.626], ["La", 0.7929, 0.0123, 0.6806], ["O", 0.1598, 0.8297, 0.9615], ["Si", 0.4877, 0.4876, 0.6881], ["O", 0.8668, 0.7018, 0.6263], ["Si", 0.1513, 0.4821, 0.9504], ["O", 0.4871, 0.6982, 0.8832], ["O", 0.7231, 0.6884, 0.9172], ["O", 0.5405, 0.536, 0.9607], ["Si", 0.0348, 0.063, 0.8666], ["O", 0.0851, 0.8713, 0.6603], ["O", 0.465, 0.5064, 0.6244], ["La", 0.3401, 0.8495, 0.9336], ["O", 0.3673, 0.2271, 0.6265], ["O", 0.1586, 0.8211, 0.7105], ["O", 0.7593, 0.521, 0.7584], ["O", 0.3967, 0.8564, 0.7288], ["O", 0.0961, 0.7157, 0.9025], ["Si", 0.2264, 0.7402, 0.7285], ["O", 0.6085, 0.1455, 0.9178], ["Si", 0.4998, 0.0203, 0.7187], ["Si", 0.268, 0.1394, 0.9335], ["O", 0.2401, 0.6346, 0.8701], ["O", 0.368, 0.9883, 0.7784], ["O", 0.9366, 0.946, 0.8898], ["O", 0.018, 0.3113, 0.7618], ["O", 0.7006, 0.7517, 0.7659], ["O", 0.473, 0.9713, 0.6275], ["Si", 0.5042, 0.6628, 0.6388], ["O", 0.5173, 0.0164, 0.9642], ["O", 0.6645, 0.3048, 0.9631], ["O", 0.0115, 0.6142, 0.6786], ["O", 0.7111, 0.8732, 0.7203], ["O", 0.0946, 0.868, 0.801], ["Si", 0.68, 0.675, 0.9499], ["O", 0.4107, 0.897, 0.8849], ["O", 0.4364, 0.8027, 0.8359], ["O", 0.1172, 0.2111, 0.8823], ["O", 0.8211, 0.1617, 0.6246], ["O", 0.4794, 0.4251, 0.8007], ["O", 0.8934, 0.7583, 0.8395], ["La", 0.4853, 0.6917, 0.7436], ["Si", 0.5935, 0.883, 0.8206], ["La", 0.818, 0.3512, 0.7686], ["O", 0.5527, 0.916, 0.7896], ["La", 0.4608, 0.1396, 0.8834], ["O", 0.9675, 0.4427, 0.6253], ["Si", 0.1297, 0.7746, 0.6771], ["La", 0.2424, 0.7371, 0.8009], ["O", 0.1069, 0.5001, 0.8163], ["Si", 0.3386, 0.8237, 0.6367], ["La", 0.5479, 0.2139, 0.6697]]}, "structure_after_r2scan": {"lattice_angstrom": [[9.567, 5.524, 0.0], [-9.567, 5.524, 0.0], [0.0, 0.0, 47.738]], "sites_fractional": [["Ga", 0.0, 0.4955, 0.5875], ["Ga", 0.1686, 0.8298, 0.5847], ["Ga", 0.9983, 0.9963, 0.5887], ["Ga", 0.1633, 0.3295, 0.5876], ["Ga", 0.3317, 0.6641, 0.5848], ["Ga", 0.3352, 0.1698, 0.5885], ["Ga", 0.5021, 0.5005, 0.5847], ["Ga", 0.6658, 0.83, 0.5879], ["Ga", 0.5003, 0.9988, 0.5884], ["Ga", 0.671, 0.3317, 0.5886], ["Ga", 0.8396, 0.6692, 0.5894], ["Ga", 0.833, 0.1599, 0.5857], ["N", 0.1646, 0.6577, 0.5723], ["N", 0.3362, 0.0044, 0.5746], ["N", 0.1657, 0.1634, 0.5748], ["N", 0.3326, 0.4977, 0.5735], ["N", 0.4998, 0.8319, 0.5739], ["N", 0.5054, 0.3345, 0.5746], ["N", 0.6702, 0.6658, 0.5745], ["N", 0.8308, 0.9931, 0.574], ["N", 0.6648, 0.1631, 0.5741], ["N", 0.8345, 0.5007, 0.5749], ["N", 0.0036, 0.8336, 0.5739], ["N", 0.0002, 0.3285, 0.5732], ["Ga", 0.1657, 0.6646, 0.5323], ["Ga", 0.3345, 0.0016, 0.5336], ["Ga", 0.1662, 0.1657, 0.5339], ["Ga", 0.3323, 0.4993, 0.5327], ["Ga", 0.5007, 0.8341, 0.5332], ["Ga", 0.5012, 0.3329, 0.5334], ["Ga", 0.6683, 0.6673, 0.5334], ["Ga", 0.8332, 0.999, 0.5333], ["Ga", 0.666, 0.1662, 0.5334], ["Ga", 0.8334, 0.5006, 0.534], ["Ga", 0.9999, 0.8335, 0.5334], ["Ga", 0.0005, 0.3332, 0.533], ["N", 0.0, 0.5, 0.5199], ["N", 0.1667, 0.8333, 0.5199], ["N", 0.0, 0.0, 0.5199], ["N", 0.1667, 0.3333, 0.5199], ["N", 0.3333, 0.6667, 0.5199], ["N", 0.3333, 0.1667, 0.5199], ["N", 0.5, 0.5, 0.5199], ["N", 0.6667, 0.8333, 0.5199], ["N", 0.5, 0.0, 0.5199], ["N", 0.6667, 0.3333, 0.5199], ["N", 0.8333, 0.6667, 0.5199], ["N", 0.8333, 0.1667, 0.5199], ["Ga", 0.0, 0.5, 0.4789], ["Ga", 0.1667, 0.8333, 0.4789], ["Ga", 0.0, 0.0, 0.4789], ["Ga", 0.1667, 0.3333, 0.4789], ["Ga", 0.3333, 0.6667, 0.4789], ["Ga", 0.3333, 0.1667, 0.4789], ["Ga", 0.5, 0.5, 0.4789], ["Ga", 0.6667, 0.8333, 0.4789], ["Ga", 0.5, 0.0, 0.4789], ["Ga", 0.6667, 0.3333, 0.4789], ["Ga", 0.8333, 0.6667, 0.4789], ["Ga", 0.8333, 0.1667, 0.4789], ["N", 0.1667, 0.6667, 0.4655], ["N", 0.3333, 1.0, 0.4655], ["N", 0.1667, 0.1667, 0.4655], ["N", 0.3333, 0.5, 0.4655], ["N", 0.5, 0.8333, 0.4655], ["N", 0.5, 0.3333, 0.4655], ["N", 0.6667, 0.6667, 0.4655], ["N", 0.8333, 1.0, 0.4655], ["N", 0.6667, 0.1667, 0.4655], ["N", 0.8333, 0.5, 0.4655], ["N", 0.0, 0.8333, 0.4655], ["N", 1.0, 0.3333, 0.4655], ["Ga", 0.1667, 0.6667, 0.4245], ["Ga", 0.3333, 1.0, 0.4245], ["Ga", 0.1667, 0.1667, 0.4245], ["Ga", 0.3333, 0.5, 0.4245], ["Ga", 0.5, 0.8333, 0.4245], ["Ga", 0.5, 0.3333, 0.4245], ["Ga", 0.6667, 0.6667, 0.4245], ["Ga", 0.8333, 1.0, 0.4245], ["Ga", 0.6667, 0.1667, 0.4245], ["Ga", 0.8333, 0.5, 0.4245], ["Ga", 0.0, 0.8333, 0.4245], ["Ga", 1.0, 0.3333, 0.4245], ["N", 0.0, 0.5, 0.4111], ["N", 0.1667, 0.8333, 0.4111], ["N", 0.0, 0.0, 0.4111], ["N", 0.1667, 0.3333, 0.4111], ["N", 0.3333, 0.6667, 0.4111], ["N", 0.3333, 0.1667, 0.4111], ["N", 0.5, 0.5, 0.4111], ["N", 0.6667, 0.8333, 0.4111], ["N", 0.5, 0.0, 0.4111], ["N", 0.6667, 0.3333, 0.4111], ["N", 0.8333, 0.6667, 0.4111], ["N", 0.8333, 0.1667, 0.4111], ["Ga", 0.0, 0.5, 0.3701], ["Ga", 0.1667, 0.8333, 0.3701], ["Ga", 0.0, 0.0, 0.3701], ["Ga", 0.1667, 0.3333, 0.3701], ["Ga", 0.3333, 0.6667, 0.3701], ["Ga", 0.3333, 0.1667, 0.3701], ["Ga", 0.5, 0.5, 0.3701], ["Ga", 0.6667, 0.8333, 0.3701], ["Ga", 0.5, 0.0, 0.3701], ["Ga", 0.6667, 0.3333, 0.3701], ["Ga", 0.8333, 0.6667, 0.3701], ["Ga", 0.8333, 0.1667, 0.3701], ["N", 0.1667, 0.6667, 0.3567], ["N", 0.3333, 1.0, 0.3567], ["N", 0.1667, 0.1667, 0.3567], ["N", 0.3333, 0.5, 0.3567], ["N", 0.5, 0.8333, 0.3567], ["N", 0.5, 0.3333, 0.3567], ["N", 0.6667, 0.6667, 0.3567], ["N", 0.8333, 1.0, 0.3567], ["N", 0.6667, 0.1667, 0.3567], ["N", 0.8333, 0.5, 0.3567], ["N", 0.0, 0.8333, 0.3567], ["N", 1.0, 0.3333, 0.3567], ["H", 0.3333, 1.0, 0.3353], ["H", 0.1667, 0.1667, 0.3353], ["H", 0.3333, 0.5, 0.3353], ["H", 0.5, 0.8333, 0.3353], ["H", 0.6667, 0.6667, 0.3353], ["H", 0.6667, 0.1667, 0.3353], ["H", 0.8333, 0.5, 0.3353], ["H", 0.0, 0.8333, 0.3353], ["H", 1.0, 0.3333, 0.3353], ["Ga", 0.9988, 0.5006, 0.9993], ["Ga", 0.1661, 0.8337, 0.9992], ["Ga", 0.0006, 0.0022, 0.0055], ["Ga", 0.165, 0.3349, 0.0008], ["Ga", 0.3301, 0.6641, 0.9996], ["Ga", 0.3359, 0.1687, 0.0001], ["Ga", 0.5035, 0.5028, 0.9987], ["Ga", 0.6645, 0.8315, 0.9992], ["Ga", 0.4993, 0.0019, 0.0031], ["Ga", 0.6646, 0.3337, 0.0003], ["Ga", 0.8321, 0.6689, 0.0016], ["Ga", 0.8279, 0.1695, 0.9989], ["N", 0.1658, 0.6675, 0.0136], ["N", 0.3308, 0.0004, 0.0141], ["N", 0.1671, 0.169, 0.0135], ["N", 0.3353, 0.5007, 0.0131], ["N", 0.4977, 0.8309, 0.0129], ["N", 0.5003, 0.3367, 0.0136], ["N", 0.6664, 0.6689, 0.0148], ["N", 0.8321, 0.0027, 0.0122], ["N", 0.6666, 0.1679, 0.0152], ["N", 0.8338, 0.5019, 0.0129], ["N", 0.0011, 0.8359, 0.0141], ["N", 0.9952, 0.3312, 0.0136], ["Ga", 0.1666, 0.6666, 0.054], ["Ga", 0.3325, 0.9999, 0.0545], ["Ga", 0.1683, 0.1685, 0.0549], ["Ga", 0.3348, 0.5008, 0.0539], ["Ga", 0.4993, 0.832, 0.0541], ["Ga", 0.5007, 0.3347, 0.054], ["Ga", 0.6659, 0.6664, 0.0546], ["Ga", 0.8314, 0.0005, 0.0543], ["Ga", 0.6672, 0.1675, 0.055], ["Ga", 0.8336, 0.4998, 0.054], ["Ga", 0.0005, 0.8324, 0.055], ["Ga", 0.9987, 0.333, 0.0541], ["N", 0.0, 0.5, 0.0678], ["N", 0.1667, 0.8333, 0.0678], ["N", 0.0, 0.0, 0.0678], ["N", 0.1667, 0.3333, 0.0678], ["N", 0.3333, 0.6667, 0.0678], ["N", 0.3333, 0.1667, 0.0678], ["N", 0.5, 0.5, 0.0678], ["N", 0.6667, 0.8333, 0.0678], ["N", 0.5, 0.0, 0.0678], ["N", 0.6667, 0.3333, 0.0678], ["N", 0.8333, 0.6667, 0.0678], ["N", 0.8333, 0.1667, 0.0678], ["Ga", 0.0, 0.5, 0.1088], ["Ga", 0.1667, 0.8333, 0.1088], ["Ga", 0.0, 0.0, 0.1088], ["Ga", 0.1667, 0.3333, 0.1088], ["Ga", 0.3333, 0.6667, 0.1088], ["Ga", 0.3333, 0.1667, 0.1088], ["Ga", 0.5, 0.5, 0.1088], ["Ga", 0.6667, 0.8333, 0.1088], ["Ga", 0.5, 0.0, 0.1088], ["Ga", 0.6667, 0.3333, 0.1088], ["Ga", 0.8333, 0.6667, 0.1088], ["Ga", 0.8333, 0.1667, 0.1088], ["N", 0.1667, 0.6667, 0.1222], ["N", 0.3333, 1.0, 0.1222], ["N", 0.1667, 0.1667, 0.1222], ["N", 0.3333, 0.5, 0.1222], ["N", 0.5, 0.8333, 0.1222], ["N", 0.5, 0.3333, 0.1222], ["N", 0.6667, 0.6667, 0.1222], ["N", 0.8333, 1.0, 0.1222], ["N", 0.6667, 0.1667, 0.1222], ["N", 0.8333, 0.5, 0.1222], ["N", 0.0, 0.8333, 0.1222], ["N", 1.0, 0.3333, 0.1222], ["Ga", 0.1667, 0.6667, 0.1632], ["Ga", 0.3333, 1.0, 0.1632], ["Ga", 0.1667, 0.1667, 0.1632], ["Ga", 0.3333, 0.5, 0.1632], ["Ga", 0.5, 0.8333, 0.1632], ["Ga", 0.5, 0.3333, 0.1632], ["Ga", 0.6667, 0.6667, 0.1632], ["Ga", 0.8333, 1.0, 0.1632], ["Ga", 0.6667, 0.1667, 0.1632], ["Ga", 0.8333, 0.5, 0.1632], ["Ga", 0.0, 0.8333, 0.1632], ["Ga", 1.0, 0.3333, 0.1632], ["N", 0.0, 0.5, 0.1766], ["N", 0.1667, 0.8333, 0.1766], ["N", 0.0, 0.0, 0.1766], ["N", 0.1667, 0.3333, 0.1766], ["N", 0.3333, 0.6667, 0.1766], ["N", 0.3333, 0.1667, 0.1766], ["N", 0.5, 0.5, 0.1766], ["N", 0.6667, 0.8333, 0.1766], ["N", 0.5, 0.0, 0.1766], ["N", 0.6667, 0.3333, 0.1766], ["N", 0.8333, 0.6667, 0.1766], ["N", 0.8333, 0.1667, 0.1766], ["Ga", 0.0, 0.5, 0.2176], ["Ga", 0.1667, 0.8333, 0.2176], ["Ga", 0.0, 0.0, 0.2176], ["Ga", 0.1667, 0.3333, 0.2176], ["Ga", 0.3333, 0.6667, 0.2176], ["Ga", 0.3333, 0.1667, 0.2176], ["Ga", 0.5, 0.5, 0.2176], ["Ga", 0.6667, 0.8333, 0.2176], ["Ga", 0.5, 0.0, 0.2176], ["Ga", 0.6667, 0.3333, 0.2176], ["Ga", 0.8333, 0.6667, 0.2176], ["Ga", 0.8333, 0.1667, 0.2176], ["N", 0.1667, 0.6667, 0.231], ["N", 0.3333, 1.0, 0.231], ["N", 0.1667, 0.1667, 0.231], ["N", 0.3333, 0.5, 0.231], ["N", 0.5, 0.8333, 0.231], ["N", 0.5, 0.3333, 0.231], ["N", 0.6667, 0.6667, 0.231], ["N", 0.8333, 1.0, 0.231], ["N", 0.6667, 0.1667, 0.231], ["N", 0.8333, 0.5, 0.231], ["N", 0.0, 0.8333, 0.231], ["N", 1.0, 0.3333, 0.231], ["H", 0.3333, 1.0, 0.2524], ["H", 0.1667, 0.1667, 0.2524], ["H", 0.3333, 0.5, 0.2524], ["H", 0.5, 0.8333, 0.2524], ["H", 0.6667, 0.6667, 0.2524], ["H", 0.6667, 0.1667, 0.2524], ["H", 0.8333, 0.5, 0.2524], ["H", 0.0, 0.8333, 0.2524], ["H", 1.0, 0.3333, 0.2524], ["O", 0.8423, 0.8343, 0.6726], ["O", 0.4198, 0.5051, 0.7201], ["O", 0.2871, 0.8098, 0.6684], ["Si", 0.33, 0.3444, 0.6377], ["O", 0.1581, 0.3559, 0.9632], ["O", 0.1506, 0.4614, 0.9173], ["Si", 0.8437, 0.311, 0.6353], ["La", 0.7048, 0.7606, 0.8717], ["O", 0.6105, 0.0594, 0.6941], ["Si", 0.9932, 0.1981, 0.745], ["Si", 0.9325, 0.8419, 0.6454], ["O", 0.8286, 0.6986, 0.9639], ["La", 0.9971, 0.8425, 0.9268], ["La", 0.7256, 0.6396, 0.7999], ["O", 0.672, 0.8166, 0.9612], ["O", 0.6215, 0.2151, 0.7967], ["O", 0.1284, 0.7836, 0.8463], ["La", 0.3185, 0.4488, 0.8871], ["Si", 0.5294, 0.0737, 0.7809], ["Si", 0.0951, 0.6665, 0.8716], ["O", 0.1977, 0.7902, 0.6196], ["O", 0.2175, 0.6324, 0.7188], ["O", 0.8087, 0.4146, 0.7156], ["La", 0.9623, 0.2017, 0.9209], ["O", 0.9313, 0.0922, 0.8424], ["Si", 0.9451, 0.4633, 0.8288], ["O", 0.5543, 0.5307, 0.8561], ["O", 0.4432, 0.1408, 0.7113], ["O", 0.6338, 0.7918, 0.6262], ["O", 0.4392, 0.2637, 0.8453], ["O", 0.7001, 0.3174, 0.6269], ["Si", 0.8315, 0.1598, 0.8499], ["O", 0.6119, 0.4927, 0.6878], ["La", 0.2195, 0.4131, 0.7934], ["O", 0.879, 0.2943, 0.8297], ["O", 0.1332, 0.2065, 0.7587], ["O", 0.6726, 0.0407, 0.841], ["O", 0.3631, 0.686, 0.6277], ["O", 0.6008, 0.1068, 0.7488], ["O", 0.1909, 0.3355, 0.6258], ["O", 0.4883, 0.6392, 0.6719], ["O", 0.0939, 0.0902, 0.9401], ["O", 0.1152, 0.0128, 0.8525], ["O", 0.0208, 0.4949, 0.9615], ["O", 0.2956, 0.3974, 0.8385], ["Si", 0.4499, 0.4064, 0.8343], ["Si", 0.8006, 0.9033, 0.7463], ["La", 0.1614, 0.0028, 0.7588], ["O", 0.3503, 0.3638, 0.671], ["O", 0.2645, 0.0226, 0.9172], ["O", 0.789, 0.1571, 0.9598], ["Si", 0.3921, 0.7823, 0.8697], ["O", 0.1453, 0.7633, 0.7569], ["La", 0.0128, 0.4319, 0.7024], ["O", 0.655, 0.8041, 0.8235], ["O", 0.3453, 0.1842, 0.9631], ["O", 0.8529, 0.5068, 0.8099], ["O", 0.299, 0.6428, 0.9603], ["O", 0.9746, 0.1851, 0.7107], ["O", 0.9626, 0.5219, 0.861], ["O", 0.9325, 0.8804, 0.7397], ["La", 0.8276, 0.6477, 0.7138], ["Si", 0.6433, 0.161, 0.9503], ["O", 0.8389, 0.1922, 0.8824], ["O", 0.3314, 0.6331, 0.7787], ["Si", 0.0451, 0.8653, 0.8349], ["O", 0.3524, 0.2819, 0.9123], ["O", 0.8597, 0.0603, 0.7591], ["O", 0.8368, 0.2875, 0.6685], ["O", 0.9642, 0.9772, 0.6261], ["La", 0.8001, 0.0248, 0.6785], ["O", 0.1573, 0.8366, 0.9614], ["Si", 0.4687, 0.4978, 0.6895], ["O", 0.8608, 0.699, 0.6268], ["Si", 0.1592, 0.4946, 0.9503], ["O", 0.48, 0.7265, 0.8864], ["O", 0.722, 0.6961, 0.9176], ["O", 0.5449, 0.5383, 0.9613], ["Si", 0.0261, 0.077, 0.8673], ["O", 0.088, 0.8807, 0.6575], ["O", 0.4648, 0.5084, 0.6252], ["La", 0.3369, 0.8619, 0.9325], ["O", 0.3647, 0.229, 0.6259], ["O", 0.167, 0.8567, 0.7086], ["O", 0.7672, 0.5642, 0.7574], ["O", 0.3975, 0.8839, 0.7291], ["O", 0.0845, 0.7232, 0.9016], ["Si", 0.226, 0.7741, 0.7284], ["O", 0.5999, 0.1385, 0.9182], ["Si", 0.5101, 0.0464, 0.7199], ["Si", 0.2625, 0.1532, 0.9341], ["O", 0.2328, 0.6469, 0.8695], ["O", 0.3631, 0.0111, 0.7795], ["O", 0.9231, 0.9658, 0.8911], ["O", 0.9952, 0.3428, 0.7533], ["O", 0.6884, 0.7803, 0.7662], ["O", 0.4737, 0.9648, 0.6268], ["Si", 0.4964, 0.6633, 0.6388], ["O", 0.5132, 0.0162, 0.9649], ["O", 0.6612, 0.3035, 0.9632], ["O", 0.0059, 0.6339, 0.6818], ["O", 0.708, 0.883, 0.7181], ["O", 0.0817, 0.8877, 0.802], ["Si", 0.6802, 0.68, 0.9502], ["O", 0.392, 0.9133, 0.8838], ["O", 0.4315, 0.8173, 0.8365], ["O", 0.1154, 0.2242, 0.8829], ["O", 0.8301, 0.1654, 0.6238], ["O", 0.488, 0.4531, 0.8018], ["O", 0.882, 0.7684, 0.8414], ["La", 0.4751, 0.7103, 0.7412], ["Si", 0.5893, 0.9017, 0.8217], ["La", 0.7885, 0.3707, 0.7666], ["O", 0.5467, 0.9385, 0.7914], ["La", 0.457, 0.1597, 0.8838], ["O", 0.9801, 0.451, 0.6246], ["Si", 0.1319, 0.7901, 0.6767], ["La", 0.2412, 0.7641, 0.8003], ["O", 0.0973, 0.5226, 0.8137], ["Si", 0.3349, 0.8239, 0.6362], ["La", 0.6127, 0.2788, 0.6791]]}, "definitions": "The barrier for holes is the channel's valence edge less the insulator's, and that for electrons is the insulator's conduction edge less the channel's. By our own rule, the glass's valence edge passes over one filled level for every 20 anions, which in oxides usually puts it 0.2 to 0.7 eV under the highest, and with nitrogen can put it further. Its conduction edge passes over up to as many empty levels that are spread over fewer than ten atoms.", "run_times": ["r²SCAN and HSE06 on the channel's crystal (4 atoms): 11 s on 16 vCPUs (Intel Xeon).", "melt, quench and vibrations of the glass with PET-MAD, 6 runs (112 atoms): 1,949 to 2,708 s each on 4 vCPUs (AMD EPYC).", "r²SCAN relaxation of the glass in the DFT code, 6 runs (112 atoms): 209 to 543 s each on 16 vCPUs (AMD EPYC).", "levels of the glass in the DFT code, once with HSE06 and twice with dielectric-dependent PBE0, 6 runs (112 atoms): 307 to 638 s each on 16 vCPUs (AMD EPYC).", "melt and quench of the insulator on the channel with PET-MAD, 10 runs (289 atoms): 918 to 1,954 s each on 16 vCPUs (AMD EPYC, Intel Xeon).", "r²SCAN relaxation of the stack in the DFT code, 10 runs (379 atoms): 397 to 1,774 s each on 16 vCPUs (AMD EPYC, Intel Xeon)."]}